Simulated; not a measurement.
{"step": "CH3C(CH)N* + O* → CH2C(CH)N* + OH*", "face": "Mo(111)", "about": "Part of a network of reactions for the thermal atomic layer deposition of Mo on itself. The slab was cut from the crystal at rev-vdW-DF2's lattice (a = 3.149 Å), and is 9.7 Å thick, with its lowest 50% of atoms held. In rev-vdW-DF2 its surface energy is 8% above that of the lowest face that was tried, (110). In rev-vdW-DF2's tests of this slab with Cl, CO and an adatom, a finer k-mesh than the energies' moved an energy of adsorption by up to 0.03 eV (1.5%), a wider cell (where the site was the same) by 0.010 eV (0.6%), and more held layers by 0.06 eV (3.7%), where the percentages are of those energies' mean size.", "method": "Plane-wave PAW DFT in our DFT code. rev-vdW-DF2 made the structures and vibrations, from starts that learned potentials proposed, and r²SCAN+rVV10, optB88-vdW and RPBE are single points on those structures. optB88-vdW is close kin to rev-vdW-DF2, so their agreement shows little, and RPBE has no dispersion, so it binds large fragments too weakly. A star marks what is adsorbed. Each fragment is alone in its cell on a clean face, where a film that grows is crowded and rough. Energies are electronic, with no zero-point energy unless they say so. The slab is Mo84, with its lowest 42 atoms held, in a cell of 1.20 nm² by 27.5 Å, with a dipole correction. Its k-mesh is 2×2 shifted for structures and 3×3 shifted for energies, which are extrapolated from a Gaussian smearing of 0.2 eV. Each energy had a search for lower electronic states. rev-vdW-DF2's also tested for a magnet, and the other methods have spin only where it found one. Wavenumbers are with the slab held still, so by the reduced mass the stretch of a bond to one of its atoms is too low, by up to about half where that atom is much the lighter. Reactants and products are each at their lowest found, and apart, from runs that aren't among those timed here. Atoms count as bonded within 1.22 times the sum of their covalent radii plus 0.1 Å, and hollows of different stacking aren't told apart.", "search": "The learned potential PET-MAD began 18 scans and 40 guesses with the bonds half made, and refined the lowest, which it also tried at 24 other places. Another learned potential climbed from 32 copies of the lowest tops. DFT tried 2 of the lowest paths, and a lower one may exist. Moves between sites and conformers are taken to be faster than the step. One calculator jumped between all these structures, which is the likely cause of any warning on its trajectory's energy.", "known_errors": ["Against 15 barriers of small molecules on Ru, Rh, Ir and NiAl, derived from measurements (three are those of functionals that match molecular beams, one of them RPBE), the mean absolute error was 0.41 eV (46% of the mean size) in rev-vdW-DF2, 0.50 (55%) in r²SCAN+rVV10, 0.35 (39%) in optB88-vdW and 0.16 (18%) in RPBE. On average rev-vdW-DF2 put the 7 from the gas 0.56 eV (77%) too low, the 5 splittings on the surface 0.29 eV (31%) too low and the 3 recombinations 0.28 eV (22%) too high. In rev-vdW-DF2, 29 differences between them of over 0.2 eV (0.87 on average) were 58% off, and 86% had the right sign. So rev-vdW-DF2 missed our pass mark (0.2 eV and 25%, with differences under 50% off and 85% right in sign). RPBE met it. Trends between faces are barely tested. No measured case had a halogen, a precursor or a large ligand, or was on Mo or a silicide.", "A random 162 steps were searched again on PET-MAD alone, about three times as hard and from another seed. In rev-vdW-DF2 its top was over 0.1 eV lower (about 14% of a typical barrier) in 24, and that much higher in 11. Only 10 of the lower ones were converged saddles that lead to the products, and those were at most 0.5 eV lower.", "As a test of the program alone, VASP made r²SCAN+rVV10 single points on the same structures for 1099 steps of smaller fragments without spin. Its barriers differed from our DFT code's by a mean 0.004 eV (0.6% of their mean size), and by at most 0.03."], "outcome": "The top is a saddle that was converged on DFT's forces, with a negative curvature along its mode. DFT relaxations from its two sides gave the structures before and after it. Those could stop at 0.05 eV/Å, so either may be a shelf and no true minimum.", "top_above_the_reactants_eV": {"rev-vdW-DF2": 1.16, "r²SCAN+rVV10": 1.14, "optB88-vdW": 1.16, "RPBE": 1.12, "range": "0.04 eV, 3% of their mean size (0.02 eV without RPBE)"}, "reaction_energy_eV": {"rev-vdW-DF2": 0.75, "r²SCAN+rVV10": 0.63, "optB88-vdW": 0.8, "RPBE": 0.75, "range": "0.17 eV, 23% of their mean size (0.17 eV without RPBE)", "signs": "agree"}, "rates": {"about": "By transition-state theory, at kT/h over the highest in free energy of the top and the two sides, with no tunnelling, diffusion or count of equivalent paths. Where two fragments meet, a constant is per site, and is to be multiplied by both coverages. The adsorbate's atoms vibrate harmonically on a rigid slab, with imaginary modes and those under 50 cm⁻¹ raised to that, which understates the entropy of what is loosely bound.", "°C": [200, 300, 400], "forward": {"rev-vdW-DF2_zero_point_change_to_the_top_eV": -0.13, "rev-vdW-DF2_prefactor_over_the_top_at_300_°C_per_s": "1.7e+12", "log10_rate_constant_per_s": {"rev-vdW-DF2": [1.3, 3.2, 4.6], "r²SCAN+rVV10": [1.5, 3.4, 4.7], "optB88-vdW": [1.3, 3.2, 4.6], "RPBE": [1.7, 3.5, 4.9], "range": [0.4, 0.3, 0.3], "range_without_RPBE": [0.2, 0.2, 0.1]}}, "backward": {"rev-vdW-DF2_zero_point_change_to_the_top_eV": -0.06, "rev-vdW-DF2_prefactor_over_the_top_at_300_°C_per_s": "2.1e+12", "log10_rate_constant_per_s": {"rev-vdW-DF2": [8.7, 9.3, 9.7], "r²SCAN+rVV10": [7.5, 8.3, 8.9], "optB88-vdW": [9.1, 9.7, 10.0], "RPBE": [9.1, 9.6, 10.0], "range": [1.6, 1.4, 1.1], "range_without_RPBE": [1.6, 1.4, 1.1]}}}, "in_rev-vdW-DF2": {"apart": {"CH3C(CH)N*": "C to 3 Mo; C to 1 Mo; N to 4 Mo", "O*": "O to 4 Mo", "CH2C(CH)N*": "C to 3 Mo; C to 1 Mo; C to 2 Mo; N to 4 Mo", "OH*": "O to 2 Mo"}, "along_the_path": {"before": {"eV_against_the_top_on_the_structures_mesh": -1.0, "parting_C4–H5_Å": 1.1, "forming_H5–O9_Å": 2.97, "bonded": "C to 3 Mo; C to 1 Mo; N to 4 Mo; O to 2 Mo"}, "top": {"eV_against_the_top_on_the_structures_mesh": 0.0, "parting_C4–H5_Å": 1.47, "forming_H5–O9_Å": 1.19, "bonded": "C to 3 Mo; C to 1 Mo; N to 4 Mo; O to 2 Mo"}, "after": {"eV_against_the_top_on_the_structures_mesh": -0.18, "parting_C4–H5_Å": 2.23, "forming_H5–O9_Å": 0.99, "bonded": "C to 3 Mo; C to 1 Mo; N to 4 Mo; O to 2 Mo"}}, "at_the_top": {"bonds_to_the_slab_Å": {"C1–Mo(s)": [2.17, 2.44, 2.46], "C3–Mo(s)": [2.56], "N8–Mo(s)": [2.12, 2.16, 2.21, 2.25], "O9–Mo(s)": [2.06, 2.06]}, "own_bonds_Å": {"C1–H2": 1.1, "C1–C3": 1.44, "C3–C4": 1.42, "C4–H6": 1.1, "C4–H7": 1.09, "C3–N8": 1.41, "H5–O9": 1.19}, "bader_charge_e": -2.44, "bader_charges_e": {"C1": -0.61, "H2": 0.01, "C3": 0.28, "C4": -0.18, "H5": 0.42, "H6": 0.0, "H7": 0.02, "N8": -1.3, "O9": -1.1}, "work_function_eV": {"clean": 4.27, "with_it": 4.18}, "d_band_centre_of_the_bonded_atoms_when_clean_eV": -0.17, "largest_move_of_a_slab_atom_Å": 0.16, "wavenumbers_cm-1": "1233i 149 189 256 271 300 319 355 430 532 567 592 609 625 777 887 924 960 1078 1203 1246 1301 1350 1455 2951 2998 3087", "structure_Å": "C1 0.00 0.00 1.26; H2 0.33 -0.52 2.17; C3 -0.71 1.22 1.54; C4 -0.54 2.04 2.67; H5 0.64 2.63 2.01; H6 -1.29 2.83 2.85; H7 -0.13 1.59 3.58; N8 -1.42 1.75 0.44; O9 1.55 2.76 1.26; Mo(s) 0.37 -0.95 -0.66; Mo(s) 1.89 1.08 0.12; Mo(s) -2.10 -0.36 0.08; Mo(s) -0.48 1.55 -1.50; Mo(s) -3.20 2.03 -0.69; Mo(s) -1.42 3.92 0.00; Mo(s) 1.24 3.53 -0.63"}}, "run_times": ["a search for a fragment's poses with the learned potential PET-MAD (92 atoms): 384 s on 16 vCPUs (Intel Xeon).", "a search for a step's saddles with the learned potential PET-MAD (93 atoms): 799 s on 16 vCPUs (Intel Xeon).", "rev-vdW-DF2 search for a saddle and its ends in our DFT code, with the learned potential PET-MAD choosing the steps (93 atoms): 1,045 s on 16 vCPUs (Intel Xeon).", "rev-vdW-DF2 relaxation of a slab in our DFT code (84 atoms): 71 s on 16 vCPUs (Intel Xeon).", "rev-vdW-DF2 single point on a slab in our DFT code, with a search for lower electronic states, 3 runs (84 to 93 atoms): 73 to 1,482 s each on 16 vCPUs (AMD EPYC, Intel Xeon).", "r²SCAN+rVV10 single point on a slab in our DFT code, with a search for lower electronic states, 2 runs (84 to 93 atoms): 220 to 427 s each on 16 vCPUs (AMD EPYC, Intel Xeon).", "optB88-vdW single point on a slab in our DFT code, with a search for lower electronic states, 2 runs (84 to 93 atoms): 70 to 282 s each on 16 vCPUs (AMD EPYC, Intel Xeon).", "RPBE single point on a slab in our DFT code, with a search for lower electronic states, 2 runs (84 to 93 atoms): 78 to 80 s each on 16 vCPUs (AMD EPYC).", "searches for saddles and their ends with a learned potential, and not DFT (93 atoms): 29 s on one shared H100.", "rev-vdW-DF2 force constants of an adsorbate by finite differences in our DFT code, 2 runs (93 atoms): 638 to 717 s each on 16 vCPUs (AMD EPYC)."]}